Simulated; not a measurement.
{"material": "Rh(001) on TiN(110) (rock salt structure)", "family": "metal films on conducting carbides and nitrides", "design": {"metal": "Rh(001)", "substrate": "TiN(110)"}, "interface": "Rh(001) on TiN(110) (rock salt structure)", "metal_structure": "fcc", "model": "A clean film on a clean face, at 0 K. It is strained to a common cell with at least six of its atoms to a layer, and never to a smaller one or a multiple of that, even where the two lattices match, so it usually meets the face at many different sites. The work of adhesion is the work to part them, or twice the metal's surface energy if that is less. The contact angle follows from it by the Young–Dupré equation.", "method": "r²SCAN+rVV10 with PAW at 450 eV, in the DFT code. The learned potential PET-MAD searched for the face's reconstruction and the film's placing, and DFT relaxed the lowest that it found, with the ceramic's lower half held and the film's outer layers rigid. There is no dipole correction. Each material's crystal and surface energy, and an insulator's band edges, were calculated once beforehand, and aren't among this design's timed runs.", "check_against_measurements": {"summary": "The work of adhesion was compared with published wetting, mostly read at second hand (Samsonov 1980, Xiao 1996, Nicholas 1998, Frage 2002, and others). Nearly all is of liquid drops, whose works were divided by 0.78, the median ratio of the liquids' measured tensions to the calculated surface energies. Only six pairs on these crystals were scored, too few for a verdict. Changes between Ag, Cu, Co and Ni on TiN were 0.89 J/m² off, against 1.68 for predicting none. The one change of substrate was 2.7 J/m² off, against a single doubtful angle for Co on ZrN, so the least change is supported only for a change of metal. On TiN and TiC, Ag, Cu, Co and Sn came out 0.5 to 1.2 J/m² too high. Pairs that reacted in the laboratory or were disputed were left out, though some are allowed here, such as Co on TiC. The angle was not scored, and the height is unchecked. Those six are all on the rock salt structure. Two that were found later, Cu on Mo₂C and Ag on Ti₂SnC, were missed by 0.1 and 0.2 J/m². The second was calculated to wet fully, so its value is just twice silver's surface energy. The other structures are unchecked, as are films of Sb, Bi and compounds.", "properties": {"work of adhesion": {"bar": "missed, with an error in a change of 1.30 J/m² where at most 0.45 was allowed, on 4 independent changes where 8 were needed", "least_change_taken_as_resolved": "1.5 J/m²"}}}, "work_of_adhesion_J_per_m2": 4.03, "work_to_part_J_per_m2": 4.03, "work_to_part_before_sides_relax_J_per_m2": 4.8, "work_to_part_by_PET_MAD_J_per_m2": 3.48, "given_back_as_sides_relax_J_per_m2": {"film": 0.46, "ceramic": 0.3}, "contact_angle_degrees": 72, "metal_surface_energy_J_per_m2": 3.08, "ceramic_surface_energy_mean_of_both_faces_J_per_m2": 3.23, "first_layer_above_highest_ceramic_atom_angstrom": 1.97, "first_layer_to_nearest_ceramic_atom": {"Rh–Ti": {"least_angstrom": 2.36, "mean_angstrom": 2.53, "film_atoms": 11, "film_atoms_near_the_least": 10, "near_means_within_angstrom": 0.35}, "Rh–N": {"least_angstrom": 2.06, "mean_angstrom": 2.55, "film_atoms": 11, "film_atoms_near_the_least": 5, "near_means_within_angstrom": 0.35}}, "in_the_top_angstrom_of_a_cell_of_the_bare_face": "1 N and 1 Ti", "area_angstrom2": 75.7, "film_principal_strains": [0.0089, -0.0488], "angle_as_laid_between_film_shortest_in_plane_bond_and_face_shortest_repeat_degrees": 25.2, "k_mesh": [4, 2, 1], "structure_relaxed_by_PET_MAD": {"cell_angstrom": [[-5.975, 0.0, 0.0], [-2.988, -12.675, 0.0], [0.0, 0.0, 26.292]], "elements": ["Ti", "Ti", "Ti", "Ti", "Ti", "Ti", "N", "N", "N", "N", "N", "N", "Ti", "Ti", "Ti", "Ti", "Ti", "Ti", "N", "N", "N", "N", "N", "N", "Ti", "Ti", "Ti", "Ti", "Ti", "Ti", "N", "N", "N", "N", "N", "N", "Ti", "Ti", "Ti", "Ti", "Ti", "Ti", "N", "N", "N", "N", "N", "N", "Ti", "Ti", "Ti", "Ti", "Ti", "Ti", "N", "N", "N", "N", "N", "N", "Ti", "Ti", "Ti", "Ti", "Ti", "Ti", "N", "N", "N", "N", "N", "N", "Rh", "Rh", "Rh", "Rh", "Rh", "Rh", "Rh", "Rh", "Rh", "Rh", "Rh", "Rh", "Rh", "Rh", "Rh", "Rh", "Rh", "Rh", "Rh", "Rh", "Rh", "Rh", "Rh", "Rh", "Rh", "Rh", "Rh", "Rh", "Rh", "Rh", "Rh", "Rh", "Rh", "Rh", "Rh", "Rh", "Rh", "Rh", "Rh", "Rh", "Rh", "Rh", "Rh", "Rh"], "positions_angstrom": [[-4.482, -6.338, 5.639], [-4.482, -2.113, 5.639], [-1.494, -6.338, 5.639], [-1.494, -2.113, 5.639], [-4.482, -10.564, 5.639], [-7.469, -10.564, 5.639], [-4.482, -8.45, 5.5], [-4.482, -4.224, 5.5], [-7.469, -8.45, 5.5], [-1.494, -4.224, 5.5], [-4.482, -12.675, 5.5], [-7.469, -12.675, 5.5], [-5.976, -8.45, 6.86], [-5.976, -4.225, 6.86], [-2.988, -8.45, 6.86], [-2.988, -4.225, 6.86], [-2.988, -0.0, 6.86], [-0.001, -0.0, 6.86], [-5.975, -6.338, 6.949], [-5.975, -2.113, 6.949], [-2.988, -6.338, 6.949], [-2.988, -2.113, 6.949], [-5.975, -10.563, 6.949], [-2.988, -10.563, 6.949], [-4.482, -6.338, 8.447], [-4.482, -2.112, 8.447], [-1.494, -6.338, 8.447], [-1.494, -2.112, 8.447], [-4.482, -10.563, 8.447], [-7.469, -10.563, 8.447], [-4.482, -8.45, 8.447], [-4.482, -4.225, 8.447], [-7.469, -8.45, 8.447], [-1.494, -4.225, 8.447], [-1.494, 0.0, 8.447], [-4.482, 0.0, 8.447], [-5.965, -8.461, 9.937], [-5.999, -4.213, 9.936], [-2.971, -8.46, 9.935], [-3.003, -4.211, 9.937], [-2.99, 0.001, 9.956], [-0.003, 0.001, 9.959], [-5.965, -6.338, 9.942], [-5.993, -2.108, 9.96], [-2.997, -6.338, 9.942], [-3.003, -2.107, 9.96], [-5.961, -10.568, 9.96], [-2.971, -10.567, 9.96], [-4.485, -6.339, 11.497], [-4.524, -2.106, 11.5], [-1.496, -6.338, 11.427], [-1.529, -2.106, 11.517], [-4.448, -10.57, 11.498], [-7.441, -10.57, 11.516], [-4.444, -8.45, 11.469], [-4.526, -4.23, 11.469], [-7.431, -8.455, 11.464], [-1.537, -4.225, 11.465], [-1.496, 0.001, 11.494], [-4.486, -0.004, 11.494], [-5.931, -8.447, 12.903], [-6.028, -4.255, 12.894], [-2.944, -8.426, 12.892], [-3.04, -4.232, 12.9], [-2.993, -0.002, 12.978], [-5.98, 0.003, 12.978], [-5.967, -6.35, 12.81], [-6.016, -2.15, 12.875], [-2.993, -6.325, 12.802], [-3.036, -2.108, 12.864], [-5.931, -10.568, 12.864], [-2.949, -10.527, 12.874], [-7.485, -6.358, 14.245], [-5.003, -5.155, 15.062], [-8.436, -4.105, 15.193], [-8.899, -9.954, 14.876], [-6.486, -8.582, 15.201], [-9.933, -7.538, 15.073], [-10.195, -13.145, 15.111], [-7.72, -12.219, 15.11], [-11.443, -10.883, 14.848], [-9.005, -15.401, 14.872], [-12.444, -14.477, 14.851], [-9.187, -5.785, 16.969], [-6.721, -4.597, 16.986], [-4.335, -3.466, 16.929], [-10.602, -9.225, 16.938], [-8.216, -8.094, 16.983], [-5.745, -6.901, 16.974], [-11.95, -12.682, 16.986], [-9.54, -11.531, 16.992], [-7.093, -10.395, 16.961], [-10.828, -14.97, 16.961], [-8.383, -13.831, 16.996], [-7.468, -6.345, 18.898], [-5.023, -5.193, 18.898], [-8.554, -4.041, 18.898], [-8.826, -9.802, 18.898], [-6.381, -8.65, 18.898], [-9.912, -7.498, 18.898], [-10.184, -13.259, 18.898], [-7.739, -12.107, 18.898], [-11.27, -10.954, 18.898], [-9.097, -15.564, 18.898], [-12.628, -14.411, 18.898], [-9.233, -5.769, 20.792], [-6.789, -4.617, 20.792], [-4.344, -3.464, 20.792], [-10.591, -9.226, 20.792], [-8.147, -8.074, 20.792], [-5.702, -6.921, 20.792], [-11.949, -12.683, 20.792], [-9.505, -11.531, 20.792], [-7.06, -10.378, 20.792], [-10.863, -14.988, 20.792], [-8.418, -13.835, 20.792]]}, "structure_relaxed_by_DFT": {"cell_angstrom": [[-5.975, 0.0, 0.0], [-2.988, -12.675, 0.0], [0.0, 0.0, 26.292]], "elements": ["Ti", "Ti", "Ti", "Ti", "Ti", "Ti", "N", "N", "N", "N", "N", "N", "Ti", "Ti", "Ti", "Ti", "Ti", "Ti", "N", "N", "N", "N", "N", "N", "Ti", "Ti", "Ti", "Ti", "Ti", "Ti", "N", "N", "N", "N", "N", "N", "Ti", "Ti", "Ti", "Ti", "Ti", "Ti", "N", "N", "N", "N", "N", "N", "Ti", "Ti", "Ti", "Ti", "Ti", "Ti", "N", "N", "N", "N", "N", "N", "Ti", "Ti", "Ti", "Ti", "Ti", "Ti", "N", "N", "N", "N", "N", "N", "Rh", "Rh", "Rh", "Rh", "Rh", "Rh", "Rh", "Rh", "Rh", "Rh", "Rh", "Rh", "Rh", "Rh", "Rh", "Rh", "Rh", "Rh", "Rh", "Rh", "Rh", "Rh", "Rh", "Rh", "Rh", "Rh", "Rh", "Rh", "Rh", "Rh", "Rh", "Rh", "Rh", "Rh", "Rh", "Rh", "Rh", "Rh", "Rh", "Rh", "Rh", "Rh", "Rh", "Rh"], "positions_angstrom": [[-4.482, -6.338, 5.639], [-4.482, -2.113, 5.639], [-1.494, -6.338, 5.639], [-1.494, -2.113, 5.639], [-4.482, -10.564, 5.639], [-7.469, -10.564, 5.639], [-4.482, -8.45, 5.5], [-4.482, -4.224, 5.5], [-7.469, -8.45, 5.5], [-1.494, -4.224, 5.5], [-4.482, -12.675, 5.5], [-7.469, -12.675, 5.5], [-5.976, -8.45, 6.86], [-5.976, -4.225, 6.86], [-2.988, -8.45, 6.86], [-2.988, -4.225, 6.86], [-2.988, -0.0, 6.86], [-0.001, -0.0, 6.86], [-5.975, -6.338, 6.949], [-5.975, -2.113, 6.949], [-2.988, -6.338, 6.949], [-2.988, -2.113, 6.949], [-5.975, -10.563, 6.949], [-2.988, -10.563, 6.949], [-4.482, -6.338, 8.447], [-4.482, -2.112, 8.447], [-1.494, -6.338, 8.447], [-1.494, -2.112, 8.447], [-4.482, -10.563, 8.447], [-7.469, -10.563, 8.447], [-4.482, -8.45, 8.447], [-4.482, -4.225, 8.447], [-7.469, -8.45, 8.447], [-1.494, -4.225, 8.447], [-1.494, 0.0, 8.447], [-4.482, 0.0, 8.447], [-5.962, -8.463, 9.953], [-5.989, -4.216, 9.949], [-2.973, -8.459, 9.95], [-3.0, -4.213, 9.953], [-2.987, -0.0, 9.973], [0.0, -0.0, 9.971], [-5.971, -6.338, 9.933], [-5.993, -2.111, 9.951], [-2.992, -6.337, 9.933], [-3.004, -2.107, 9.951], [-5.959, -10.569, 9.951], [-2.97, -10.565, 9.951], [-4.482, -6.338, 11.465], [-4.531, -2.106, 11.502], [-1.494, -6.338, 11.466], [-1.533, -2.112, 11.502], [-4.435, -10.569, 11.502], [-7.43, -10.563, 11.502], [-4.44, -8.449, 11.456], [-4.524, -4.226, 11.456], [-7.433, -8.445, 11.453], [-1.53, -4.23, 11.454], [-1.495, 0.002, 11.486], [-4.481, -0.002, 11.487], [-5.929, -8.449, 12.893], [-6.027, -4.266, 12.89], [-2.938, -8.41, 12.89], [-3.035, -4.226, 12.895], [-2.988, -0.001, 12.964], [-5.976, 0.002, 12.949], [-5.953, -6.355, 12.81], [-6.014, -2.148, 12.861], [-3.01, -6.32, 12.808], [-3.027, -2.117, 12.845], [-5.936, -10.558, 12.846], [-2.949, -10.528, 12.861], [-7.469, -6.343, 14.228], [-4.971, -5.142, 15.024], [-8.464, -4.094, 15.184], [-8.867, -9.904, 14.872], [-6.464, -8.588, 15.186], [-9.963, -7.541, 15.027], [-10.18, -13.177, 15.103], [-7.741, -12.182, 15.104], [-11.402, -10.906, 14.812], [-9.051, -15.453, 14.87], [-12.493, -14.453, 14.814], [-9.198, -5.797, 16.948], [-6.736, -4.598, 16.954], [-4.333, -3.462, 16.924], [-10.601, -9.223, 16.924], [-8.198, -8.089, 16.952], [-5.734, -6.888, 16.95], [-11.948, -12.68, 16.943], [-9.528, -11.528, 16.972], [-7.084, -10.392, 16.94], [-10.837, -14.969, 16.941], [-8.393, -13.832, 16.972], [-7.467, -6.343, 18.874], [-5.022, -5.19, 18.874], [-8.553, -4.038, 18.874], [-8.825, -9.8, 18.874], [-6.38, -8.647, 18.874], [-9.911, -7.495, 18.874], [-10.183, -13.257, 18.874], [-7.738, -12.104, 18.874], [-11.269, -10.952, 18.874], [-9.096, -15.561, 18.874], [-12.627, -14.409, 18.874], [-9.232, -5.767, 20.768], [-6.788, -4.614, 20.768], [-4.343, -3.462, 20.768], [-10.59, -9.224, 20.768], [-8.146, -8.071, 20.768], [-5.701, -6.919, 20.768], [-11.948, -12.68, 20.768], [-9.504, -11.528, 20.768], [-7.059, -10.376, 20.768], [-10.862, -14.985, 20.768], [-8.417, -13.833, 20.768]]}, "run_times": ["search of a film's placings with PET-MAD (116 atoms): 66 s on 16 vCPUs (Intel Xeon).", "r²SCAN+rVV10 relaxation of a slab, 5 runs (44 to 116 atoms): 31 to 301 s each on 16 vCPUs (AMD EPYC)."]}